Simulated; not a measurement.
{"material": "amorphous Sb₅₀As₁₇Se₂₄S₉", "nominal_atomic_percent": {"As": 17.0, "S": 9.0, "Sb": 50.0, "Se": 24.0}, "how_its_cells_were_made": "A learned potential (a NEP) cooled 6 melts of about 100 atoms (starting temperature 1200 K) at 0.7 K/ps, under 0.3 GPa, and another, PET-MAD, annealed them. VASP, in r²SCAN+rVV10 without spin, then relaxed each glass's atoms and volume at 0 K. The melts were cooled under a load, which was chosen to bring six trial glasses near their measured densities. So fast a quench leaves more disorder than a real glass has, and the composition may really crystallise or unmix.", "cells": 6, "density": {"method": "The volume that VASP's r²SCAN+rVV10 gave after the learned potential's quench.", "known_error": "It was about 4% under the measured density in 32 chalcogenide glasses and films.", "g_per_cm3": 5.39}, "thermal_conductivity": {"method": "Calculated by the harmonic theory of Allen and Feldman, in r²SCAN+rVV10 without spin, by our plane-wave PAW DFT code. That relaxed each cell's atoms again at its volume, to 0.003 eV/Å, and found its force constants by perturbation theory, at 300 eV and Γ. They were interpolated to 4×4×4 wavevectors, with the long-ranged forces of the Born charges. Those forces are left out in cells 2, 3, 4, 5 and 6, and the levels there are smeared by 0.05 eV. A mode's diffusivity sums its couplings to the others by the heat flux, and we gave that sum's delta function a Gaussian's standard deviation of 0.35 to 0.37 meV, which is four spacings of the lower half of the modes. The modes have Bose–Einstein statistics, and the structure is frozen at every temperature. Anharmonicity, the long free paths of sound waves, any electrons' heat and a film's interfaces are left out.", "known_error": "It usually reads low, and it failed its check on changes. For about 35 chalcogenide glasses and films at room temperature, it gave a median of about 0.75 of the measured value, and 0.6 to 1.15 for eight in ten. Most bulk selenides read about 0.7, as did Ge₂Sb₂Te₅, the best-measured film, while one laboratory's films and two Te-rich glasses mostly read high. It followed the changes among bulk Ge–Ga–Se glasses, but among like tellurides it did worse than assuming none. Other temperatures are unchecked, and many such glasses soften or crystallise below 600 K.", "numerical_tests": "In tests on about ten chalcogenide cells, another k-point moved the value at 300 K by up to 4%, and the recommended 500 eV by about 1% at most. Leaving out the Born charges' forces lowered it by 2 to 6%. VASP's force constants, with our own sum, gave 7% more in one cell. Twice the atoms moved GeSe₂'s by −1 ± 3%.", "cautions": ["Some of these results are doubtful; see the notes after them."], "at_300_k_w_per_m_k": 0.169, "its_standard_error_over_the_cells": 0.005, "by_cell_at_300_k_w_per_m_k": {"1": 0.15, "2": 0.184, "3": 0.176, "4": 0.167, "5": 0.165, "6": 0.173}, "thermal_diffusivity_at_300_k_mm2_per_s": 0.125, "by_temperature_w_per_m_k": {"100 K": 0.155, "150 K": 0.163, "200 K": 0.167, "250 K": 0.168, "300 K": 0.169, "400 K": 0.17, "500 K": 0.17, "600 K": 0.171}, "notes_on_the_results": {"cautions": ["In cells 1 and 6, some interpolated modes away from Γ are imaginary, and are left out.", "In cell 6, halving or doubling the Gaussian changes the value at 300 K by 13%.", "In cell 6, halving or doubling the Gaussian changes the value at 100 K by 15%.", "Cell 3: Its response to a field was very uneven, or off by over 10% by the program's estimate, so it was run again without the field.", "Cell 4: Its response to a field was very uneven, or off by over 10% by the program's estimate, so it was run again without the field."]}}, "minimum_thermal_conductivity": {"method": "Cahill and Pohl's formula, for comparison, with the speeds of sound from Voigt's averages of VASP's r²SCAN+rVV10 elastic constants. For those a learned potential proposed how the ions follow a strain.", "known_error": "It reads high. For about 35 chalcogenides, the value at 300 K was a median 1.3 times the measured one, and 1.1 to 2.1 for eight in ten. Such cells' Young's moduli average about 14% under the measured ones, so the speeds are probably a little low.", "longitudinal_and_transverse_speeds_km_per_s": [2.46, 1.34], "at_300_k_w_per_m_k": 0.29, "at_high_temperature_w_per_m_k": 0.3}, "thermodynamics": {"method": "Our harmonic sums over the same r²SCAN+rVV10 modes of our DFT code, at constant volume.", "known_error": "They weren't checked against measurements. They leave out anharmonicity, expansion, the glass transition and the configurational entropy.", "heat_capacity_j_per_g_k": {"100 K": 0.197, "150 K": 0.227, "200 K": 0.24, "250 K": 0.247, "300 K": 0.251, "400 K": 0.256, "500 K": 0.258, "600 K": 0.259}, "vibrational_entropy_at_300_k_j_per_k_and_mole_of_atoms": 43.9, "zero_point_energy_mev_per_atom": 22.9}, "vibrations": {"method": "Our sums over the same harmonic r²SCAN+rVV10 modes and Allen–Feldman diffusivities of our DFT code, with the cells pooled. A participation ratio is 1 where all atoms share a mode's energy equally.", "known_error": "They weren't checked against measurements. In four cells of various glasses, VASP's wavenumbers agreed within about 5 cm⁻¹ (root mean square). So small a cell describes the lowest band poorly, and overstates a localised mode's participation ratio.", "columns": ["per cent of the modes", "their mean diffusivity in mm²/s", "per cent of the conductivity at 300 K", "their mean participation ratio at Γ", "per cent of the infrared intensity at Γ, by the Born charges of cell 1"], "by_wavenumber_per_cm": {"0 to 20": [2.4, 0.576, 11.6, 0.36, 0.4], "20 to 40": [9.0, 0.311, 23.2, 0.47, 1.4], "40 to 60": [12.4, 0.219, 22.6, 0.47, 3.7], "60 to 80": [12.5, 0.165, 17.0, 0.46, 5.3], "80 to 100": [10.0, 0.118, 9.7, 0.39, 6.9], "100 to 120": [7.0, 0.082, 4.6, 0.28, 6.5], "120 to 140": [5.7, 0.047, 2.2, 0.17, 10.2], "140 to 160": [7.6, 0.038, 2.3, 0.16, 11.1], "160 to 180": [8.4, 0.038, 2.5, 0.17, 13.0], "180 to 200": [9.4, 0.037, 2.7, 0.17, 11.4], "200 to 220": [6.7, 0.023, 1.2, 0.11, 7.5], "220 to 240": [2.9, 0.008, 0.2, 0.05, 2.9], "240 to 260": [1.4, 0.007, 0.1, 0.03, 4.2], "260 to 280": [1.3, 0.006, 0.1, 0.03, 3.3], "280 to 300": [1.3, 0.003, 0.0, 0.02, 5.5], "300 to 320": [1.4, 0.004, 0.0, 0.03, 3.1], "320 to 340": [0.5, 0.003, 0.0, 0.02, 3.7], "340 to 360": [0.1, 0.0, 0.0, 0.01, 0.0]}}, "run_times": ["r²SCAN+rVV10 relaxation, perturbation theory with a field and Allen–Feldman sums in our DFT code, 3 runs (99 to 101 atoms): 873 to 1,044 s each on 16 vCPUs (AMD EPYC).", "r²SCAN+rVV10 relaxation, perturbation theory and Allen–Feldman sums in our DFT code, 5 runs (99 to 101 atoms): 805 to 974 s each on 16 vCPUs (AMD EPYC)."]}